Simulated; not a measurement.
{"formula": "CaMg2Ga2", "space_group": "C2/m", "property": "orbital make-up of the electronic states", "method": {"name": "r²SCAN, with Löwdin's projections of the states", "program": "our DFT code", "known_error": "In our tests on 61 crystals, our DFT code and VASP agreed within 0.05 eV on a centre and 1 point on a share nine times in ten, but another choice of orbitals often changes a share by 10 to 60% of itself, and typically moves a centre by 0.1 eV, or by 0.3 for an early metal's d and 0.7 for a metal's p."}, "notes": ["Our DFT code projects the states on free atoms' orbitals, made orthogonal by Löwdin's method, and our own script averages over energy, so counts and shares are approximate.", "A shell's centre is the mean energy of the middle 80% of its filled states, over all its element's atoms, and its marks are the means around their 10% and 90% points. Its count includes its share of the bonds, so a formally empty shell has one too.", "Energies are from the Fermi level, and states are counted down to −17 eV. A shell may have gaps between its marks, so its centre is a mean and needn't be a level. Weight in a distant band can pull a mark far out, and the centre too.", "Densities of states are of both spins, and are converged to about 5%, except beside narrow peaks and in dips. Those at the Fermi level are averaged over about 0.1 eV, so beside a steep edge they take in its tail.", "The rest of the states lies in shells that aren't named, such as most elements' outer s, or in no orbital, as between the atoms. Most metals' empty p shells aren't projected on, so their neighbours' counts and shares take in part of that weight.", "The empty d shell of Ca is projected on for the shares, and not for the counts.", "The d shell of Ca is wide enough to take in part of the neighbours' states, so its weight at the Fermi level can be too high."], "caution": "The crystal's structure or ground state is in some doubt; see the notes after the results.", "values": {"filled_shells": {"Ga 4s": {"electrons_per_atom": 1.3, "centre_eV": -6.52, "lower_mark_eV": -9.0, "upper_mark_eV": -2.4}, "Ga 4p": {"electrons_per_atom": 3.2, "centre_eV": -2.47, "lower_mark_eV": -6.2, "upper_mark_eV": -0.6}}, "states_at_the_fermi_level_per_eV_per_atom": 0.39, "mean_states_per_eV_per_atom_in_ranges_from_the_fermi_level": {"−1.5 to 0 eV": 0.45, "−0.3 to 0 eV": 0.36, "0 to 0.3 eV": 0.39, "0 to 1.5 eV": 0.35}, "shares_at_the_fermi_level_percent": {"Ga 4p": 41, "Ca 3d": 26, "Ga 4s": 5, "the rest": 27}, "states_at_the_fermi_level_per_eV_per_atom_of_its_element": {"Ca 3d": 0.51, "Ga 4s": 0.05, "Ga 4p": 0.4}}, "structure": {"cell": {"a": 11.162, "b": 4.145, "c": 5.203, "beta": 103.45}, "sites": [["Ca", "2a", 0, 0, 0], ["Mg", "4i", 0.3568, 0, 0.4302], ["Ga", "4i", 0.2758, 0, 0.8839]], "relaxed_in": "r²SCAN", "starting_structure": "a calculated one from the Alexandria database"}, "ground_state": {"method": "r²SCAN", "program": "our DFT code", "energy_above_hull_meV_per_atom": 51, "magnetic_order": "none"}, "notes_on_the_results": {"notes": ["Within 1.5 eV of the Fermi level the density of states, per eV and atom and averaged over about 0.1 eV, is highest (0.54) at −0.90 eV. Within 1.5 eV of the Fermi level it is lowest (0.23) at +0.80 eV.", "The remaining notes are on the crystal's structure and ground state.", "The crystal lies 51 meV per atom above another structure of this formula, one from Alexandria in space group I4/mmm."]}, "run_times": {"this_property": ["Our DFT code, r²SCAN single point with density of states, 2 runs (5 atoms, 567 k-points, 3,757-point k-mesh for the density of states): 14 to 43 s each on 16 vCPUs.", "Of these, the runs added for the analysis of the shells (methods run: r²SCAN) used 3.7 vCPU-minutes.", "Of these, the runs added for the analysis of the Fermi level (methods run: r²SCAN) used 11 vCPU-minutes.", "A calculation may also rest on runs that weren't added for it."]}}